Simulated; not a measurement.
{"reaction": "PbMe → Pb + Me", "what": "Loss of Me from methyllead as a radical, in the gas", "ligands": {"Me": "methyl"}, "about": "Each species is calculated as one uncharged molecule in vacuum, in its lowest form found, whatever its form in a real solid, liquid or vapour. Molecules are chosen to fill series, and some have never been made.", "series": ["Loss of Me from MMe as a radical, in the gas", "Loss of X from PbX as a radical, in the gas", "Loss of Me from PbMeₙ as a radical, in the gas"], "method": {"program": "The DFT code, in Gaussian basis sets, with all electrons and scalar relativity (X2C).", "structures": "Shapes, conformers and spins were searched with the learned potential OrbMol-v2. The lowest few of each spin were then relaxed in PBE0-D3(BJ), which also gave the harmonic vibrations. That used x2c-TZVPPall on C and H, and the energies' basis on other atoms.", "energies": "Single points on those structures, each with a search for lower electronic states, in x2c-TZVPPall (quadruple zeta from K on) with added diffuse functions, and with no counterpoise correction. Open shells are unrestricted, and so is a singlet where that lowers it. Each species has the spin that is lowest in ωB97M-V, which is the main method. ωB97M(2) is a double hybrid.", "CCSD(T)": "On restricted Hartree–Fock orbitals, in x2c-TZVPPall, plus MP2's change on going to x2c-QZVPPall with added diffuse functions. Hf to Hg instead have cc-pwCVTZ-PP and cc-pwCVQZ-PP, with core potentials. The valence is correlated, with any shells just under it, and the rest is frozen. It isn't extrapolated to a complete basis.", "thermal_terms": "An ideal gas at 1 bar, of rigid rotors with PBE0-D3(BJ)'s unscaled harmonic vibrations. The entropy of modes under about 100 cm⁻¹ is damped by Grimme's formula. Only one conformer counts, so entropies and free energies of floppy molecules are rough. All the methods share these terms, and the spin–orbit shift.", "charges_and_bond_orders": "Intrinsic charges and spin populations come from the DFT code's own form of intrinsic atomic orbitals, and bond orders are Wiberg–Mayer indices in similar orbitals.", "spin_orbit_coupling": "Its shift is that of self-consistent two-component PBE0, in a triple-zeta basis with spin–orbit core potentials on heavy atoms. A light degenerate radical has its first-order lowering instead, and a free F, Cl or Br atom has its hydride's shift plus that lowering (an atom's from the DFT code's built-in PBE atom)."}, "check_against_measurements": "On 36 measured main-group bond enthalpies (nearly all to H, halogens or alkyls, and none of them to Ga or In), ωB97M-V is off by a mean of 10 kJ/mol (3.1%), and passes the marks that were set beforehand. Its changes between like molecules are 18% off, and 40 of the 40 clear ones have the right sign. The other methods' mean errors are PBE0-D3(BJ) 4.7% on 39, r²SCAN-D4 5.4% on 39, ωB97M(2) 3.3%, CCSD(T) 3.3% on 38. Cases that the two ωB97M functionals were probably fitted to don't count for those.", "check_of_the_search": "Of 139 random reactions that were searched again, with 2.5 times the effort and other random starts, 0 of 263 species and 2 of 32 saddles came out over 4 kJ/mol lower. The largest fall in a barrier was 41 kJ/mol (13%). The reaction enthalpies moved by a mean of 0.1 kJ/mol (0.04%). That leaves out 1 whose repeat hadn't ended.", "doubts": ["PbMe has a degenerate ground state, whose spin–orbit lowering (about 39 kJ/mol to first order) is treated only roughly, and may be missed in part or wholly. Every method shares that error.", "Pb has a degenerate ground state, whose spin–orbit lowering (about 110 kJ/mol to first order) is treated only roughly, and may be missed in part or wholly. Every method shares that error."], "products_less_reactants": {"enthalpy_at_298_K_kJ_per_mol": {"ωB97M-V": 145.1, "PBE0-D3(BJ)": 142.3, "r²SCAN-D4": 129.8, "ωB97M(2)": 145.5, "CCSD(T)": 140.9}, "agreement": "The 5 values agree on its sign. They span 16 kJ/mol, or 11% of ωB97M-V's.", "its_parts_kJ_per_mol": {"ωB97M-V electronic energy": 208.6, "spin–orbit shift": -58.9, "PBE0-D3(BJ) zero-point energy": -9.4, "heating to 298 K": 4.7}, "PBE0-D3(BJ)_entropy_at_298_K_J_per_mol_K": 98, "ωB97M-V_Gibbs_energy_at_1_bar_kJ_per_mol": {"298 K": 116, "500 K": 96, "700 K": 76}, "D3(BJ)_dispersion's_part_of_PBE0's_value_kJ_per_mol": 4.7}, "the_broken_bond_in_PBE0-D3(BJ)": {"ligand": "Me", "distances_Å": {"Pb–C": 2.281}, "bond_order": 0.96, "relaxed_force_constant_N_per_m": 154, "ligand's_intrinsic_charge_e": -0.29, "ligand's_Bader_charge_e": -0.39, "electronic_energy_to_part_the_unrelaxed_fragments_kJ_per_mol": 237, "their_relaxation_afterwards_kJ_per_mol": {"the rest": 0, "the ligand": -32}}, "ceilings_on_the_rate": {"method": "A rough ceiling, as no path was searched: the equilibrium constant, times the rate at which the two products would rejoin if every collision of hard spheres 5 Å across did so, and at most kT/h. A barrier to rejoining, a change of spin or the need to line up makes the real rate lower, perhaps by powers of ten. It's the forward rate alone, in the high-pressure limit, so a small molecule at a reactor's pressure can be far slower, and a surface far faster. The rates aren't checked against measurements, and an error of 10 kJ/mol changes one 8-fold at 300 °C. The methods share their entropies, whose error can be tenfold too, and isn't in the spread.", "200 °C": {"log10_of_the_rate_per_s": {"ωB97M-V": -0.9, "PBE0-D3(BJ)": -0.6, "r²SCAN-D4": 0.8, "ωB97M(2)": -0.9, "CCSD(T)": -0.4}, "spread_across_methods_in_powers_of_ten": 1.7, "in_ωB97M-V": {"set_by": "the products' parting", "ΔH_kJ_per_mol": 146, "log10_of_the_prefactor_of_exp(−ΔH/RT)_per_s": 15.2}}, "300 °C": {"log10_of_the_rate_per_s": {"ωB97M-V": 1.9, "PBE0-D3(BJ)": 2.2, "r²SCAN-D4": 3.3, "ωB97M(2)": 1.9, "CCSD(T)": 2.3}, "spread_across_methods_in_powers_of_ten": 1.4, "in_ωB97M-V": {"set_by": "the products' parting", "ΔH_kJ_per_mol": 146, "log10_of_the_prefactor_of_exp(−ΔH/RT)_per_s": 15.2}}, "400 °C": {"log10_of_the_rate_per_s": {"ωB97M-V": 3.8, "PBE0-D3(BJ)": 4.1, "r²SCAN-D4": 5.0, "ωB97M(2)": 3.8, "CCSD(T)": 4.2}, "spread_across_methods_in_powers_of_ten": 1.2, "in_ωB97M-V": {"set_by": "the products' parting", "ΔH_kJ_per_mol": 146, "log10_of_the_prefactor_of_exp(−ΔH/RT)_per_s": 15.2}}}, "species": [{"species": "PbMe", "name": "methyllead", "formula": "CH3Pb", "spin": "doublet", "⟨S²⟩_in_ωB97M-V": 0.753, "spins_tried": ["doublet", "quartet"], "starts_relaxed": {"by the learned potential": 34, "by DFT, until clearly higher": 6}, "in_PBE0-D3(BJ)": {"bonds_to_the_centre": [{"ligand": "Me", "count": 1, "distances_Å": {"Pb–C": 2.281}, "bond_order": 0.96, "relaxed_force_constant_N_per_m": 154, "ligand's_intrinsic_charge_e": -0.29}], "centre's_charge_e": {"intrinsic": 0.29, "Bader": 0.39}, "centre's_intrinsic_spin_population": 1.01, "dipole_moment_D": 0.21, "highest_filled_level_eV": -4.4, "orbital_gap_eV": 1.77, "zero_point_energy_kJ_per_mol": 87.6, "entropy_at_298_K_J_per_mol_K": 272, "strongest_harmonic_infrared_bands_[cm⁻¹,km/mol]": [[438, 46], [556, 5], [1439, 9], [3033, 15], [3121, 17]], "atoms_Å": "Pb 0.000 0.000 0.000; C -0.380 1.142 -1.938; H -1.464 1.147 -2.094; H 0.085 0.651 -2.793; H -0.040 2.176 -1.869"}}, {"species": "Pb", "name": "lead atom", "formula": "Pb", "spin": "triplet", "⟨S²⟩_in_ωB97M-V": 2.004, "spins_tried": ["singlet", "triplet"], "electronic_energies_of_other_low_spins_over_this_one_kJ_per_mol": {"broken-symmetry singlet (a mixture of spins, with ⟨S²⟩ = 1.01 in ωB97M-V)": {"ωB97M-V": 20.3, "PBE0-D3(BJ)": 26.5, "r²SCAN-D4": 22.1, "ωB97M(2)": 25.0}}, "in_PBE0-D3(BJ)": {"centre's_intrinsic_spin_population": 2.0, "dipole_moment_D": 0.0, "highest_filled_level_eV": -4.8, "orbital_gap_eV": 1.74, "zero_point_energy_kJ_per_mol": 0.0, "entropy_at_298_K_J_per_mol_K": 175, "atoms_Å": "Pb 0.000 0.000 0.000"}}, {"species": "Me", "name": "methyl radical", "formula": "CH3", "smiles": "[CH3]", "spin": "doublet", "⟨S²⟩_in_ωB97M-V": 0.753}], "run_times": ["search over shapes, conformers and spins, with the learned potential OrbMol-v2, 2 runs (4 to 5 atoms): 14 to 18 s each on 4 vCPUs (AMD EPYC).", "PBE0-D3(BJ) relaxations and vibrations, in the DFT code, 3 runs (1 to 5 atoms): 14 to 366 s each on 4 vCPUs (AMD EPYC, Intel Xeon).", "single points in four functionals, with PBE0's charges and bond orders, in the DFT code, 4 runs (1 to 5 atoms): 15 to 126 s each on 4 vCPUs (AMD EPYC).", "PBE0 single points without and with spin–orbit coupling, in the DFT code, 3 runs (1 to 5 atoms): 3 to 21 s each on 4 vCPUs (AMD EPYC).", "CCSD(T) in a triple-zeta basis, and MP2 in a quadruple-zeta one, in the DFT code (5 atoms): 56 s on 8 vCPUs (AMD EPYC).", "CCSD(T) in a triple-zeta basis, and MP2 in a quadruple-zeta one, in the DFT code, 2 runs (1 to 4 atoms): 4 to 11 s each on 4 vCPUs (AMD EPYC).", "PBE0-D3(BJ) single points of the two unrelaxed fragments, in the DFT code (1 atoms): 12 s on 4 vCPUs (AMD EPYC)."]}